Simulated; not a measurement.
{"formula": "DyVO4", "space_group": "I4_1/a", "property": "Bader charges", "method": {"name": "r²SCAN, with Bader's analysis of the density", "program": "our DFT code", "known_error": "In our tests on ten compounds of lanthanides with 4f in the core, our DFT code's charge on the lanthanide was 0.03 to 0.08 e higher than VASP's, and no other element's differed by more."}, "notes": ["A Bader charge is not an oxidation state: in a salt it's usually smaller, and in an alloy it also counts how the atoms share the space.", "Our own script averages the atoms' charges, and gives any maximum of the density on a bond between two like atoms of a non-metal or metalloid to those atoms.", "The remaining notes are on the crystal's structure and ground state.", "Dy is calculated as trivalent, with its 4f electrons held in the core, so their moment and levels are left out. Its PAW file is pslibrary's, regenerated with an added f projector that was set by agreement with VASP.", "The gap in r²SCAN is usually too narrow, but the 4f levels that are left out, above all Pr's and Tb's, can really lie inside a wide gap, and make the real one narrower still."], "values": {"mean_charges_e": {"Dy": 2.29, "V": 2.31, "O": -1.15}, "mean_basin_volumes_Å3": {"Dy": 12.8, "V": 6.9, "O": 12.7}}, "structure": {"origin_choice": 2, "cell": {"a": 5.02, "c": 11.179}, "sites": [["Dy", "4a", 0, 0.25, 0.125], ["V", "4b", 0, 0.25, 0.625], ["O", "16f", 0.145, 0.0039, 0.2945]], "relaxed_in": "r²SCAN", "starting_structure": "a calculated one from the Open Quantum Materials Database"}, "ground_state": {"method": "r²SCAN", "program": "our DFT code", "energy_above_hull_meV_per_atom": 22, "magnetic_order_without_4f_moments": "none"}, "notes_on_the_results": {"notes": ["The remaining notes are on the crystal's structure and ground state.", "The crystal lies 22 meV per atom above another structure of this formula, a measured one (COD 1526060) in space group I4_1/amd."]}, "run_times": {"this_property": ["Our DFT code, r²SCAN single point with Bader charges (12 atoms, 256 k-points): 14 s on 4 vCPUs (AMD EPYC)."]}}